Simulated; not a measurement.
{"formula": "SnGe2O6", "space_group": "C2/c", "property": "orbital make-up of the electronic states", "method": {"name": "r²SCAN, with Löwdin's projections of the states", "program": "our DFT code", "known_error": "In our tests on 61 crystals, our DFT code and VASP agreed within 0.05 eV on a centre and 1 point on a share nine times in ten, but another choice of orbitals often changes a share by 10 to 60% of itself, and typically moves a centre by 0.1 eV, or by 0.3 for an early metal's d and 0.7 for a metal's p."}, "notes": ["Our DFT code projects the states on free atoms' orbitals, made orthogonal by Löwdin's method, and our own script averages over energy, so counts and shares are approximate.", "A shell's centre is the mean energy of the middle 80% of its filled states, over all its element's atoms, and its marks are the means around their 10% and 90% points. Its count includes its share of the bonds, so a formally empty shell has one too.", "What a shell has below the lowest energy that is counted, as in the 2s bands of N, O and F, is left out, so its count can be short.", "Energies are from the valence-band top, and states are counted down to −12 eV, or −17 for Sn 5s and Ge 4s. A shell may have gaps between its marks, so its centre is a mean and needn't be a level. Weight in a distant band can pull a mark far out, and the centre too.", "The shares of the highest filled and the lowest empty state are means over any states that are degenerate with them. Those within 0.3 eV can differ, since a flatter band nearby can outweigh that state.", "The rest of the states lies in shells that aren't named, such as most elements' outer s, or in no orbital, as between the atoms.", "These states are calculated without spin–orbit coupling, which would split Sn 5p.", "The remaining notes are on the crystal's structure and ground state.", "The gap in r²SCAN is typically 20 to 30% too narrow, by our tests."], "structure": {"cell": {"a": 9.997, "b": 9.059, "c": 5.605, "beta": 109.52}, "sites": [["Sn", "4e", 0, 0.1014, 0.25], ["Ge", "8f", 0.1981, 0.4127, 0.2431], ["O", "8f", 0.1124, 0.0701, 0.6366], ["O", "8f", 0.1307, 0.4911, 0.4616], ["O", "8f", 0.1508, 0.2291, 0.2041]], "relaxed_in": "r²SCAN", "starting_structure": "a calculated one from the Alexandria database"}, "values": {"filled_shells": {"Sn 5s": {"electrons_per_atom": 0.6, "centre_eV": -6.68, "lower_mark_eV": -8.1, "upper_mark_eV": -4.0}, "Sn 5p": {"electrons_per_atom": 0.9, "centre_eV": -3.94, "lower_mark_eV": -5.8, "upper_mark_eV": -1.8}, "Ge 4s": {"electrons_per_atom": 0.5, "centre_eV": -7.34, "lower_mark_eV": -8.5, "upper_mark_eV": -4.6}, "Ge 4p": {"electrons_per_atom": 1.0, "centre_eV": -3.92, "lower_mark_eV": -6.0, "upper_mark_eV": -1.6}, "O 2p": {"electrons_per_atom": 5.0, "centre_eV": -2.18, "lower_mark_eV": -5.9, "upper_mark_eV": -0.4}}, "shares_within_0.3_eV_of_the_valence_band_top_percent": {"O 2p": 98, "the rest": 1}, "shares_within_0.3_eV_of_the_conduction_band_bottom_percent": {"Sn 5s": 34, "Ge 4s": 24, "O 2p": 17, "Ge 4p": 2, "Sn 5p": 1, "the rest": 22}, "shares_of_the_highest_filled_state_percent": {"O 2p": 99, "the rest": 1}, "shares_of_the_lowest_empty_state_percent": {"Sn 5s": 35, "Ge 4s": 26, "O 2p": 15, "Ge 4p": 1, "the rest": 23}}, "ground_state": {"method": "r²SCAN", "program": "our DFT code", "energy_above_hull_meV_per_atom": 78, "magnetic_order": "none"}, "notes_on_the_results": {"notes": ["The remaining notes are on the crystal's structure and ground state.", "The crystal's relaxation began in space group P2_1/c with 36 atoms in the primitive cell, and ended within 0.03 Å of the higher symmetry of space group C2/c."]}, "run_times": {"this_property": ["Our DFT code, r²SCAN single point with density of states (18 atoms, 80 k-points, 891-point k-mesh for the density of states): 27 s on 16 vCPUs (AMD EPYC)."]}}